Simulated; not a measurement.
{"formula": "C13H9MnNO5", "space_group": "Imma", "property": "relaxed structure and formation energy", "method": {"name": "r²SCAN+rVV10", "program": "dft", "known_error": "On molecular and organic crystals with hydrogen in our tests, none with a Hubbard U, it put 14 formation energies 0.1 eV per atom below their measured enthalpies, and made volumes 5% too small, on average. Its competing phases and elements may have used any of our builds. Put on one zero, their energies agreed within 0.13 meV per atom in nine of ten, but about one magnetic run in fifty ended in another state."}, "notes": ["The hull is built from a list of measured and predicted phases of these elements, in the same method. Most of those were relaxed by a learned potential and then loosely by DFT, which in a few left the potential's cell as it was.", "In our tests the cohesive energies of 22 transition metals missed by 0.4 eV per atom on average, and a compound carries its elements' errors in proportion.", "The formation energy leaves out zero-point energy, which matters with so much hydrogen.", "An organic compound can lie far above the hull and still keep, since its bonds change only over high barriers.", "The groups are judged by their atoms' distances, and leave out bonds to metals.", "A label such as H1 counts that element's sites, in the structure's order.", "The formation energy is relative to N₂ molecules, H₂ molecules, antiferromagnetic δ-Mn (lower in r²SCAN+rVV10 than its usual form), graphite and O₂ molecules.", "Our list of phases has no other structure of this formula, so none was compared.", "Without a U, the gap in r²SCAN+rVV10 of a compound with moments on an open d shell can be several times too narrow.", "r²SCAN+rVV10 can choose the wrong magnetic order, or give one to a crystal that really has none."], "values": {"formation_energy_eV_per_atom": -0.362, "energy_above_hull_meV_per_atom": 252, "cohesive_energy_eV_per_atom": 5.32, "band_gap_eV": 1.47, "gap_is_direct": true, "least_direct_gap_eV": 1.47, "density_g_per_cm3": 1.61, "volume_Å3_per_atom": 11.15, "magnetic_order": "antiferromagnetic", "kind_of_order_is_decided_in_this_method": true, "net_moment_μB_per_formula_unit": 0.0, "covalent_groups_of_non_metals_per_formula_unit": {"C5H5NO": 1, "C8H4O4": 1}, "dimensions_of_bonding": 3, "is_polar": false, "nearest_neighbours_Å": {"H–C": 1.08, "C–O": 1.26, "N–O": 1.32, "C–C": 1.38, "Mn–O": 2.13}, "neighbours": {"N": "1 O at 1.32 Å and 2 C at 1.35 Å", "H1, H2, H3 and H4": "1 C at 1.08 Å", "Mn": "6 O at 2.13 Å [MnO₆ octahedron, angles 85 to 95°]", "C1, C5 and C6": "1 H at 1.08 Å and 2 C at 1.38 to 1.40 Å (C–C–C 119 to 120°)", "C2": "3 C (2 at 1.40 and 1 at 1.50 Å)", "C3": "2 O at 1.26 Å (125° apart) and 1 C at 1.50 Å", "C4": "1 H at 1.08 Å, 1 N at 1.35 Å and 1 C at 1.38 Å (N–C–C 120°)", "O1": "1 N at 1.32 Å and 2 Mn at 2.13 Å", "O2": "1 C at 1.26 Å and 1 Mn at 2.13 Å (C–O–Mn 133°)"}, "shortest_distances_of_other_pairs_Å": {"Mn–Mn": 3.59}, "lowest_mixture_of_other_formulas": [{"formula": "C", "share_of_atoms": 0.44}, {"formula": "H2O", "space_group": "R-3", "share_of_atoms": 0.155, "formation_energy_eV_per_atom": -1.067, "structure_is_from": "the Materials Project"}, {"formula": "(NH4)2CO3·H2O", "space_group": "Pnma", "share_of_atoms": 0.147, "formation_energy_eV_per_atom": -0.855, "structure_is_from": "OQMD"}, {"formula": "MnO(OH)", "space_group": "P2_1/c", "share_of_atoms": 0.138, "formation_energy_eV_per_atom": -1.754, "structure_is_from": "the Materials Project"}, {"formula": "NH3·H2O", "space_group": "Pbca", "share_of_atoms": 0.121, "formation_energy_eV_per_atom": -0.675}], "energy_above_that_mixture_meV_per_atom": 252}, "measured": ["Measured at 173 K: a = 7.376 Å, b = 19.509 Å and c = 9.320 Å (Xu et al., Journal of the American Chemical Society, 2010; COD 4102136). The relaxed volume is 3.6% smaller. In the measured cell, the relaxed fractional coordinates put every atom but H within 0.11 Å of its measured place, and every H within 0.27 Å. A measured place of H is often rough, above all where it was found with X-rays, which hardly see H and put it too near the atom that it is bonded to. One N atom's nearest O in the measured crystal lies at 1.28 Å, and in the relaxed one those two lie 1.33 Å apart. Either the calculation or the measurement may be at fault, since published coordinates are often much less sure than the cell.", "Measured: volume 11.56 Å³/atom (173 K, diffraction)."], "structure": {"cell": {"a": 7.184, "b": 19.56, "c": 9.202}, "sites": [["N", "4e", 0, 0.25, 0.5176], ["H", "4e", 0, 0.25, 0.9331], ["H", "8h", 0, 0.1455, 0.5191], ["H", "8h", 0, 0.14, 0.7937], ["H", "16j", 0.2033, 0.0605, 0.455], ["Mn", "4c", 0.25, 0.25, 0.25], ["C", "4e", 0, 0.25, 0.8157], ["C", "8h", 0, 0.0678, 0.0483], ["C", "8h", 0, 0.1413, 0.0957], ["C", "8h", 0, 0.1897, 0.5889], ["C", "8h", 0, 0.1889, 0.7385], ["C", "16j", 0.1677, 0.0335, 0.0242], ["O", "4e", 0, 0.25, 0.3736], ["O", "16j", 0.156, 0.1699, 0.1118]], "relaxed_in": "r²SCAN+rVV10", "before_relaxation": {"source": "a measured one from the Crystallography Open Database", "space_group": "Imma", "cell": {"a": 7.376, "b": 19.509, "c": 9.32}, "sites": [["N", "4e", 0, 0.25, 0.515], ["H", "4e", 0, 0.25, 0.9041], ["H", "8h", 0, 0.1492, 0.5375], ["H", "8h", 0, 0.1494, 0.7825], ["H", "16j", 0.2315, 0.0557, 0.4593], ["Mn", "4c", 0.25, 0.25, 0.25], ["C", "4e", 0, 0.25, 0.8043], ["C", "8h", 0, 0.0679, 0.0469], ["C", "8h", 0, 0.1416, 0.0972], ["C", "8h", 0, 0.1905, 0.5872], ["C", "8h", 0, 0.1907, 0.7325], ["C", "16j", 0.1588, 0.0336, 0.024], ["O", "4e", 0, 0.25, 0.3774], ["O", "16j", 0.1513, 0.1695, 0.1143]]}}, "notes_on_the_results": {"notes": ["DFT reaches this structure both by itself and after a learned potential has taken the relaxation's first steps. No distortion of lower symmetry was looked for, except any that an order of spins or orbitals brings, so the crystal may be unstable against one.", "Through its 6 O, Mn shares corners with 2 Mn (Mn–O–Mn 115°). That count leaves out N and C.", "The relaxed crystal is itself among the listed phases, and the Materials Project or the COD lists a sample in its space group.", "The band gap is direct, at the zone-boundary point k = (0, 1, 0). The valence bands are as high at the zone-boundary point k = (0.5, 0, 0.5), to within 0.01 eV. Here k is in the reciprocal axes of the conventional cell."]}, "run_times": {"relaxation_and_ground_state": ["The learned potential PET-OMat, first guess at the structure, which DFT may not use (58 atoms): 20 s on 4 vCPUs (Intel Xeon).", "r²SCAN+rVV10 single point, 13 runs (spin-polarised): from 11 s (58 atoms, 16 k-points, light settings) to 38 s (58 atoms, 64 k-points) on 16 vCPUs (AMD EPYC), summing to 4.8 min.", "r²SCAN+rVV10 relaxation, 3 runs (58 atoms, spin-polarised): from 22 s (9 k-points, 7 steps) to 32 s (16 k-points, 9 steps) on 16 vCPUs (AMD EPYC), summing to 85 s.", "r²SCAN+rVV10 single point with band energies, 3 runs (58 atoms, 64 k-points, spin-polarised): from 62 s (bands at 48 k-points) to 72 s (bands at 34 k-points) on 16 vCPUs (AMD EPYC), summing to 3.3 min.", "Together these used 2.6 vCPU-hours."]}}